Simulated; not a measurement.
{"formula": "Ba2YCu3O7", "space_group": "Pmmm", "property": "relaxed structure and ground state", "method": {"name": "RPBE", "program": "dft", "in_general": "The crystal is relaxed with density functional theory in a plane-wave PAW code, using RPBE, a GGA functional, with spin. DFT starts from a learned potential's guess (PET-MAD or PET-OMat) where that lies near the starting structure, and from the starting structure too where the guess goes far. A few collinear magnetic orders are tried wherever a moment survives, and the relaxation keeps the starting symmetry unless such an order lowers it. All this is at 0 K, for perfectly ordered crystals, without zero-point energy, spin–orbit coupling, a Hubbard U or long-range dispersion forces."}, "values": {"volume_Å3_per_atom": 14.17, "density_g_per_cm3": 6.01, "formation_energy_eV_per_atom": -1.654, "band_gap_eV": 0.0, "magnetic_order": "none"}, "structure": {"cell": {"a": 3.856, "b": 3.961, "c": 12.059}, "sites": [["Ba", "2q", 0, 0, 0.3206], ["Y", "1a", 0, 0, 0], ["Cu", "1h", 0.5, 0.5, 0.5], ["Cu", "2t", 0.5, 0.5, 0.1442], ["O", "1d", 0.5, 0, 0.5], ["O", "2r", 0, 0.5, 0.118], ["O", "2s", 0.5, 0, 0.1204], ["O", "2t", 0.5, 0.5, 0.3429]], "relaxed_in": "RPBE", "starting_structure": "a measured one from the Crystallography Open Database", "before_relaxation": {"space_group": "Pmmm", "cell": {"a": 3.814, "b": 3.881, "c": 11.639}, "sites": [["Ba", "2q", 0, 0, 0.3173], ["Y", "1a", 0, 0, 0], ["Cu", "1h", 0.5, 0.5, 0.5], ["Cu", "2t", 0.5, 0.5, 0.1455], ["O", "1d", 0.5, 0, 0.5], ["O", "2r", 0, 0.5, 0.1225], ["O", "2s", 0.5, 0, 0.123], ["O", "2t", 0.5, 0.5, 0.3412]]}}, "measured": ["Measured at an unlisted temperature: a = 3.814 Å, b = 3.881 Å and c = 11.639 Å (Capponi et al., Europhysics Letters (EPL), 1987; COD 1001455). The relaxed volume is 6.9% larger. In the measured cell, the relaxed fractional coordinates put every atom within 0.06 Å of its measured place."], "notes_on_the_results": {"notes": ["Relaxed Ba₂YCu₃O₇: space group Pmmm, 13 atoms in the primitive cell, 14.17 Å³ per atom, 6.01 g/cm³", "Neighbours: Ba has 10 O at 2.78 to 3.15 Å. Y has 8 O (4 at 2.41 and 4 at 2.44 Å) [YO₈ cube]. Cu1 has 4 O (2 at 1.89 and 2 at 1.98 Å) [CuO₄ square]. Cu2 has 5 O (2 at 1.95, 2 at 2.00 and 1 at 2.40 Å) [CuO₅ square pyramid]. O1 has 2 Cu at 1.98 Å (180° apart) and 4 Ba at 2.90 Å. O2 and O3 have 2 Cu at 1.95 to 2.00 Å (161 to 164° apart), 2 Y at 2.41 to 2.44 Å and 2 Ba at 3.09 to 3.15 Å. O4 has 2 Cu at 1.89 and 2.40 Å (180° apart) and 4 Ba at 2.78 Å. The shortest Y–Cu distance is 3.27 Å, Cu–Cu 3.48 Å, Ba–Cu 3.49 Å, Ba–Ba 3.86 Å, Y–Y 3.86 Å and Ba–Y 3.87 Å.", "Formation energy: −1.654 eV per atom, from bcc Ba (space group Im-3m), hcp Y (space group P6_3/mmc), fcc Cu (space group Fm-3m) and O₂ molecules.", "Magnetism: no moments. No lower state came from starting with parallel or opposed spins.", "Band gap (RPBE): none, so it is a metal. The density of states at the Fermi level, averaged over about 0.1 eV, is 0.33 per eV per atom."]}, "run_times": {"this_calculation": ["RPBE single point, 18 runs: from 8 s (13 atoms, 96 k-points, light settings) to 35 s (26 atoms, 48 k-points, spin-polarised, light settings) on 4 vCPUs, summing to 6.2 min.", "RPBE relaxation (13 atoms, 240 k-points, 7 steps): 9 s on 16 vCPUs (AMD EPYC).", "RPBE single point with band energies (13 atoms, 270 k-points, bands at 237 k-points): 10 s on 16 vCPUs (Intel Xeon).", "Together these used 30 vCPU-minutes."]}}